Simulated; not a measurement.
{"formula": "C17H13N", "space_group": "C2/c", "property": "Bader charges", "method": {"name": "r²SCAN+rVV10, with Bader's analysis of the density", "program": "our DFT code", "known_error": "In our tests on over 100 crystals, our DFT code's and VASP's mean charges of an element differed by 0.01 e in the median, and by about 0.3 e at most, in perchlorates, where our DFT code's match a calculation with all the electrons."}, "notes": ["Sites are numbered by element in the order of the structure's list, and are given only where an element's atoms differ by 0.05 e or more.", "A Bader charge is not an oxidation state: in a salt it's usually smaller, and in an alloy it also counts how the atoms share the space.", "Our own script averages the atoms' charges, and gives any maximum of the density on a bond between two like atoms of a non-metal or metalloid to those atoms.", "The remaining notes are on the crystal's structure and ground state.", "A measured crystal that otherwise matches it is reported with a distortion to a lower symmetry, which the calculated one lacks.", "In a crystal of molecules, the gap in r²SCAN+rVV10 was typically 35 to 45% narrower than by G₀W₀ in our tests."], "values": {"mean_charges_e": {"C": 0.03, "H": 0.06, "N": -1.32}, "charges_of_unlike_sites_e": {"C1": -0.04, "C2": 0.57, "C3": -0.01, "C4": -0.02, "C5": -0.05, "C6": -0.05, "C7": -0.04, "C8": -0.05, "C9": -0.05, "H1": 0.11, "H2": 0.07, "H3": 0.06, "H4": 0.07, "H5": 0.06, "H6": 0.04, "H7": 0.04}, "mean_basin_volumes_Å3": {"C": 10.8, "H": 6.4, "N": 16.4}}, "structure": {"cell": {"a": 26.669, "b": 6.418, "c": 7.01, "beta": 102.06}, "sites": [["C", "4e", 0, 0.1644, 0.25], ["C", "8f", 0.0427, 0.1627, 0.7509], ["C", "8f", 0.0455, 0.0549, 0.2551], ["C", "8f", 0.0949, 0.1595, 0.2605], ["C", "8f", 0.097, 0.3535, 0.1711], ["C", "8f", 0.141, 0.0643, 0.3516], ["C", "8f", 0.1438, 0.4481, 0.17], ["C", "8f", 0.1877, 0.1595, 0.3505], ["C", "8f", 0.1893, 0.3509, 0.2588], ["H", "4e", 0, 0.3338, 0.25], ["H", "8f", 0.0617, 0.4276, 0.0974], ["H", "8f", 0.0768, 0.2534, 0.7469], ["H", "8f", 0.1404, 0.0833, 0.9261], ["H", "8f", 0.1447, 0.4029, 0.598], ["H", "8f", 0.2229, 0.0842, 0.4234], ["H", "8f", 0.2258, 0.4246, 0.2572], ["N", "4e", 0, 0.7296, 0.25]], "relaxed_in": "r²SCAN+rVV10", "starting_structure": "a measured one from the Crystallography Open Database"}, "ground_state": {"method": "r²SCAN+rVV10", "program": "our DFT code", "energy_above_hull_meV_per_atom": 168, "magnetic_order": "none"}, "notes_on_the_results": {"notes": ["The basins leave out 4% of the cell, where the density is under 0.001 electrons per bohr³.", "The remaining notes are on the crystal's structure and ground state.", "Its volume ends 7% smaller than in the measured structure from which it began. The calculation leaves out thermal and zero-point expansion.", "The crystal's relaxation began in space group P-1 with 62 atoms in the primitive cell, and ended within 0.03 Å of the higher symmetry of space group C2/c."]}, "run_times": {"this_property": ["Our DFT code, r²SCAN+rVV10 single point with Bader charges (62 atoms, 90 k-points): 33 s on 16 vCPUs (AMD EPYC)."]}}